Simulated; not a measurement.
{"material": "amorphous SiO₂/largely crystalline HfO₂ with an oxide layer of 75% Yb and 25% Be", "family": "dipole layers between amorphous silica and largely crystalline hafnia", "design": {"dopant": "Be", "codopant": "Yb", "share": 75}, "added_cations_1e14_per_cm2": {"Be": 1.81, "Yb": 5.44}, "method": "Learned potentials made this structure. NEP89 quenched the two films, and PET-MAD relaxed them, and then, with every mass set to 25 u, melted the middle of the stack at 5000 K, held it at 3200 K for 4.5 ps, cooled it to 1400 K in 9 ps and then to 100 K, and relaxed it. r²SCAN in VASP at 420 eV (PAW, Γ point, dipole correction) then relaxed it for up to 12 steps, towards 0.12 eV/Å. Atoms tagged 0 stayed where the potentials put them, and those tagged 2 moved as one body. A threshold shift is the vacuum step of a blank, which is the same stack with a layer of HfO₂, less this stack's. The learned potential is poor for open 4f shells, so it melted Lu in place of Yb, and only the DFT relaxation tells the two apart. There Yb is trivalent, with its 4f electrons held in the core, so their levels are left out of the gap. Our DFT code has no PAW file of Eu, Gd or Yb with 4f in the core, so VASP calculated these cells. The undoped ones are our DFT code's.", "check_against_measurements": "This method missed its check: for six elements, differences between mean shifts were 0.32 V off, where 0.25 was allowed and predicting no change gives 0.44. That supports a large change's direction, and not its size. The other quantities are unchecked. No measured shift was compared for Be. No measured shift was compared for Yb.", "limits": "There is no silicon channel, gate metal or fixed charge, and the layer was put at the interface by hand. The potentials have no explicit long-range electrostatics. PET-MAD's energies favour large dipoles more than r²SCAN's do, so it probably exaggerates differences between layers. The slab's free faces can set its gap. The melt's height is fixed by an assumed volume for each oxide, which the added thickness mostly repeats.", "note": "This is one small glass. Its step scatters from glass to glass by 0.6 to 1.2 V, depending on the layer, so only the mean of many is a prediction. A state's shares are of its weight inside VASP's PAW spheres, and another division would give other shares.", "zero_of_the_shifts": "The blank only adds HfO₂ to HfO₂, which should shift nothing, yet its vacuum step lies 0.26 ± 0.05 V from that of the stack with no layer, for an unknown cause. So the zero of these shifts is unsure by about that much, and those from the blank were mostly more negative than the measured ones.", "threshold_shift_of_all_cells_V": {"mean": -0.31, "standard_error": 0.082, "cells": 125, "mean_from_the_stack_with_no_layer": -0.051}, "r2SCAN": {"vacuum_step_hafnia_less_silica_eV": -1.23, "slab_gap_eV": 3.401, "highest_filled_state_shares": {"O": 0.86, "Si": 0.0, "Hf": 0.01, "Yb": 0.11, "Be": 0.01}, "lowest_empty_state_shares": {"O": 0.15, "Si": 0.0, "Hf": 0.85, "Yb": 0.0, "Be": 0.0}, "threshold_shift_V": -0.066, "largest_force_left_eV_per_angstrom": 0.274, "dopants": {"Be": {"effective_coordination_number": 2.87, "oxygen_bond_angstrom": 1.564, "share_of_its_oxygens_on_Si": 0.0, "share_of_its_oxygens_on_Hf": 0.5}, "Yb": {"effective_coordination_number": 4.54, "oxygen_bond_angstrom": 2.17, "share_of_its_oxygens_on_Si": 0.64, "share_of_its_oxygens_on_Hf": 0.41}}, "Si_O_Si_bridges": 40, "oxygens_on_one_Si": 16, "O_O_bonds": 0}, "structure_from_the_learned_potentials": {"cell_angstrom": [10.5, 10.5, 29.0], "elements": "O O Si O O O O Si O O O Si O O O Si O Si Si O O O O O O O Si O Si Si O O O Si O O Si O Si O Si O O O O Si O O Si O Si O O O O Si O O Si O O Si Si O O Si Si O Si Si O O O O Hf O O O O O O O O O Hf Hf O Hf Hf O O Hf O Hf O O O Hf O Hf Hf O O O O O O Hf Hf O O O Hf Hf O O Hf O Hf O O Hf O O O Hf O O O O Hf Hf O Hf O O O Hf O O O O Hf Hf O Yb O Yb O O Yb O O Be Yb Yb Yb Be O O O O O", "tags": "1000100110000110010010110010011010101111100110011111001110000100111100112212111222122212111221121121212122212211121212112222122111122211211121211111111111111111111", "positions_angstrom": [[6.426, 9.392, 10.153], [10.329, 9.98, 5.69], [3.38, 1.358, 6.393], [6.757, 5.049, 8.587], [0.699, 9.279, 10.147], [6.169, 8.656, 5.89], [4.841, 9.188, 8.072], [3.295, 8.326, 12.006], [5.917, 8.252, 15.999], [3.032, 5.545, 5.465], [8.821, 7.913, 5.766], [7.364, 7.682, 6.433], [7.902, 3.769, 6.618], [7.815, 7.313, 10.387], [2.768, 2.272, 10.485], [0.332, 0.782, 6.508], [10.494, 8.426, 7.798], [3.961, 2.123, 9.428], [10.331, 9.633, 8.888], [9.469, 2.91, 8.614], [8.942, 5.218, 9.876], [4.723, 3.605, 9.214], [6.263, 5.426, 10.912], [4.853, 0.828, 9.914], [10.488, 4.592, 6.91], [1.016, 7.548, 5.499], [9.886, 3.921, 9.82], [3.54, 8.05, 6.127], [9.413, 3.357, 7.054], [1.006, 7.02, 15.523], [1.73, 3.182, 12.716], [0.295, 0.471, 8.112], [9.614, 3.189, 11.211], [10.304, 8.426, 6.168], [3.243, 6.752, 12.135], [1.853, 0.997, 6.073], [0.634, 9.806, 11.676], [0.278, 5.907, 14.618], [4.292, 0.088, 13.64], [8.34, 1.402, 12.585], [2.785, 8.401, 18.862], [9.912, 2.078, 6.186], [6.963, 6.157, 6.13], [6.895, 2.962, 10.942], [0.854, 4.545, 9.4], [3.625, 4.202, 6.231], [1.872, 6.428, 7.63], [1.877, 9.012, 12.294], [7.639, 8.59, 9.441], [3.9, 8.912, 10.59], [5.586, 3.935, 10.729], [0.907, 0.889, 11.668], [3.558, 1.579, 8.0], [3.666, 2.724, 5.542], [3.744, 10.494, 15.2], [4.908, 9.733, 9.635], [4.196, 8.929, 13.279], [4.324, 0.111, 5.926], [2.386, 6.914, 6.147], [5.187, 4.408, 6.598], [7.48, 7.823, 8.033], [7.458, 5.793, 9.883], [4.714, 9.126, 6.471], [2.556, 3.998, 7.454], [9.807, 9.463, 12.499], [2.16, 1.858, 11.96], [8.197, 2.86, 12.01], [3.283, 0.993, 12.771], [6.7, 4.818, 6.976], [1.29, 4.928, 7.866], [2.411, 6.419, 16.178], [8.784, 9.712, 9.372], [6.432, 5.738, 23.471], [1.182, 8.492, 21.71], [3.08, 4.399, 16.562], [1.174, 5.764, 21.519], [2.997, 1.731, 19.026], [8.042, 9.017, 14.492], [7.237, 6.354, 14.576], [4.686, 8.494, 21.698], [4.685, 0.519, 21.513], [6.433, 0.488, 23.466], [9.79, 7.06, 19.521], [2.93, 5.74, 23.465], [9.935, 9.612, 22.008], [8.181, 1.775, 23.103], [2.908, 4.659, 19.913], [8.181, 7.024, 23.1], [1.25, 0.732, 19.372], [10.043, 3.39, 16.0], [10.17, 1.918, 19.121], [4.682, 1.777, 23.097], [4.681, 3.243, 21.708], [4.821, 0.925, 19.499], [6.391, 4.691, 19.735], [9.932, 8.177, 23.535], [6.336, 2.099, 19.377], [8.164, 0.928, 19.245], [6.43, 8.179, 23.522], [4.603, 5.809, 19.455], [4.682, 7.029, 23.092], [1.199, 4.72, 17.814], [6.43, 2.929, 23.532], [8.142, 10.045, 17.839], [1.178, 3.24, 21.707], [9.929, 5.735, 23.471], [8.188, 8.489, 21.71], [9.735, 8.561, 18.173], [9.928, 4.359, 22.0], [9.929, 2.927, 23.528], [4.714, 5.15, 17.58], [9.987, 4.599, 19.853], [7.938, 6.158, 19.33], [2.929, 4.36, 22.0], [2.891, 9.723, 19.839], [2.936, 8.179, 23.522], [3.232, 1.128, 16.828], [9.936, 0.487, 23.479], [9.818, 3.606, 17.988], [3.92, 8.342, 17.725], [2.93, 2.928, 23.527], [2.935, 9.612, 21.996], [8.188, 0.513, 21.522], [4.683, 5.764, 21.515], [1.294, 7.934, 18.434], [1.18, 1.776, 23.099], [2.937, 0.488, 23.464], [10.273, 7.827, 16.332], [6.41, 9.978, 19.827], [3.911, 4.733, 14.741], [6.392, 3.555, 17.624], [6.432, 4.36, 22.002], [8.179, 3.236, 21.708], [1.179, 7.026, 23.099], [10.011, 9.918, 19.764], [6.828, 3.852, 15.734], [8.18, 5.763, 21.518], [1.171, 5.924, 19.437], [7.978, 7.615, 17.881], [0.208, 0.866, 15.124], [1.178, 0.517, 21.518], [1.643, 0.04, 17.571], [6.439, 9.612, 21.997], [6.268, 8.825, 17.92], [3.044, 7.116, 19.82], [10.197, 9.5, 14.67], [4.95, 0.126, 17.704], [6.032, 4.703, 14.031], [8.112, 2.4, 17.83], [1.646, 8.345, 14.816], [3.746, 8.22, 15.57], [7.98, 3.999, 13.17], [4.679, 3.943, 12.088], [7.143, 7.854, 15.028], [8.895, 4.901, 14.953], [2.912, 4.835, 12.891], [7.56, 10.066, 12.74], [0.548, 2.242, 15.56], [6.057, 7.257, 19.289], [2.081, 2.64, 16.079], [4.516, 2.755, 17.014], [5.799, 0.459, 13.411], [8.244, 4.943, 17.753]]}, "structure_after_r2SCAN": {"cell_angstrom": [10.5, 10.5, 29.0], "elements": "O O Si O O O O Si O O O Si O O O Si O Si Si O O O O O O O Si O Si Si O O O Si O O Si O Si O Si O O O O Si O O Si O Si O O O O Si O O Si O O Si Si O O Si Si O Si Si O O O O Hf O O O O O O O O O Hf Hf O Hf Hf O O Hf O Hf O O O Hf O Hf Hf O O O O O O Hf Hf O O O Hf Hf O O Hf O Hf O O Hf O O O Hf O O O O Hf Hf O Hf O O O Hf O O O O Hf Hf O Yb O Yb O O Yb O O Be Yb Yb Yb Be O O O O O", "tags": "1000100110000110010010110010011010101111100110011111001110000100111100112212111222122212111221121121212122212211121212112222122111122211211121211111111111111111111", "positions_angstrom": [[6.432, 9.362, 10.155], [10.329, 9.98, 5.69], [3.38, 1.358, 6.393], [6.757, 5.049, 8.587], [0.77, 9.202, 10.069], [6.169, 8.656, 5.89], [4.841, 9.188, 8.072], [3.347, 8.11, 11.898], [6.031, 7.958, 15.826], [3.032, 5.545, 5.465], [8.821, 7.913, 5.766], [7.364, 7.682, 6.433], [7.902, 3.769, 6.618], [7.805, 7.287, 10.394], [2.787, 2.232, 10.509], [0.332, 0.782, 6.508], [10.494, 8.426, 7.798], [3.97, 2.106, 9.432], [10.331, 9.633, 8.888], [9.469, 2.91, 8.614], [8.954, 5.191, 9.902], [4.723, 3.605, 9.214], [6.274, 5.373, 10.935], [4.848, 0.79, 9.9], [10.488, 4.592, 6.91], [1.016, 7.548, 5.499], [9.913, 3.901, 9.821], [3.54, 8.05, 6.127], [9.413, 3.357, 7.054], [1.152, 6.67, 15.37], [1.848, 2.895, 12.864], [0.295, 0.471, 8.112], [9.687, 3.115, 11.183], [10.304, 8.426, 6.168], [3.298, 6.532, 11.976], [1.853, 0.997, 6.073], [0.724, 9.64, 11.618], [0.511, 5.53, 14.42], [4.411, -0.193, 13.536], [8.353, 1.164, 12.263], [2.903, 8.08, 18.666], [9.912, 2.078, 6.186], [6.963, 6.157, 6.13], [6.948, 2.928, 10.819], [0.868, 4.544, 9.401], [3.625, 4.202, 6.231], [1.872, 6.428, 7.63], [1.935, 8.796, 12.228], [7.643, 8.567, 9.443], [3.919, 8.795, 10.518], [5.608, 3.879, 10.702], [1.01, 0.713, 11.651], [3.558, 1.579, 8.0], [3.666, 2.724, 5.542], [3.822, 10.164, 15.068], [4.913, 9.697, 9.631], [4.308, 8.659, 13.142], [4.324, 0.111, 5.926], [2.386, 6.914, 6.147], [5.187, 4.408, 6.598], [7.48, 7.823, 8.033], [7.466, 5.752, 9.906], [4.714, 9.126, 6.471], [2.556, 3.998, 7.454], [9.891, 9.252, 12.41], [2.27, 1.656, 11.972], [8.24, 2.682, 11.874], [3.444, 0.734, 12.64], [6.7, 4.818, 6.976], [1.29, 4.928, 7.866], [2.532, 6.111, 16.093], [8.799, 9.68, 9.412], [6.563, 5.426, 23.227], [1.313, 8.18, 21.466], [3.199, 4.084, 16.44], [1.305, 5.452, 21.275], [3.106, 1.383, 18.827], [8.189, 8.736, 14.396], [7.373, 6.087, 14.457], [4.817, 8.182, 21.454], [4.815, 0.207, 21.269], [6.563, 0.176, 23.222], [9.914, 6.729, 19.306], [3.06, 5.428, 23.221], [10.066, 9.3, 21.764], [8.311, 1.463, 22.859], [3.055, 4.348, 19.674], [8.312, 6.712, 22.856], [1.361, 0.4, 19.157], [10.19, 3.052, 15.816], [10.29, 1.583, 18.9], [4.813, 1.465, 22.853], [4.812, 2.931, 21.464], [4.95, 0.617, 19.271], [6.535, 4.384, 19.494], [10.063, 7.865, 23.291], [6.469, 1.776, 19.175], [8.294, 0.622, 19.031], [6.561, 7.867, 23.278], [4.746, 5.53, 19.236], [4.813, 6.717, 22.848], [1.332, 4.377, 17.625], [6.561, 2.617, 23.288], [8.28, 9.733, 17.647], [1.309, 2.928, 21.463], [10.06, 5.423, 23.227], [8.319, 8.177, 21.466], [9.858, 8.228, 17.98], [10.058, 4.047, 21.756], [10.059, 2.615, 23.284], [4.856, 4.846, 17.385], [10.117, 4.278, 19.63], [8.081, 5.834, 19.086], [3.059, 4.048, 21.756], [3.013, 9.406, 19.628], [3.066, 7.866, 23.278], [3.335, 0.819, 16.66], [10.066, 0.174, 23.235], [9.949, 3.27, 17.783], [4.06, 8.021, 17.552], [3.06, 2.616, 23.283], [3.066, 9.299, 21.752], [8.318, 0.201, 21.278], [4.814, 5.452, 21.271], [1.408, 7.622, 18.246], [1.311, 1.463, 22.855], [3.067, 0.175, 23.22], [10.38, 7.426, 16.154], [6.528, 9.67, 19.612], [3.997, 4.531, 14.634], [6.492, 3.237, 17.449], [6.563, 4.048, 21.758], [8.309, 2.924, 21.464], [1.31, 6.714, 22.855], [10.141, 9.589, 19.555], [6.934, 3.579, 15.584], [8.31, 5.451, 21.274], [1.301, 5.604, 19.217], [8.103, 7.31, 17.676], [0.4, 0.569, 14.881], [1.308, 0.205, 21.274], [1.754, -0.295, 17.365], [6.569, 9.3, 21.753], [6.403, 8.53, 17.735], [3.16, 6.788, 19.614], [10.353, 9.184, 14.541], [5.091, -0.191, 17.495], [6.094, 4.472, 13.93], [8.232, 2.108, 17.647], [1.792, 8.0, 14.678], [3.878, 7.903, 15.424], [8.023, 3.726, 13.109], [4.706, 3.805, 12.054], [7.28, 7.578, 14.901], [9.0, 4.587, 14.869], [2.855, 4.672, 12.878], [7.678, 9.811, 12.645], [0.719, 1.95, 15.324], [6.2, 6.948, 19.082], [2.241, 2.331, 15.897], [4.638, 2.431, 16.898], [5.93, 0.174, 13.394], [8.44, 4.653, 17.496]]}, "run_times": ["melt and quench of 2 cells with the learned potential PET-MAD, 64 runs (163 atoms): 3,358 to 9,322 s each on 4 vCPUs (AMD EPYC).", "r²SCAN relaxation in VASP, 128 runs (163 atoms): 1,114 to 22,033 s each on 16 vCPUs (AMD EPYC, Intel Xeon).", "HSE06 single point in VASP, 4 runs (163 atoms): 1,211 to 2,397 s each on 16 vCPUs (AMD EPYC, Intel Xeon)."]}